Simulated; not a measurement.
{"formula": "Cu2FeSiSe4", "space_group": "I-42m", "property": "magnetic ground state among collinear orders", "method": {"name": "r²SCAN", "program": "dft", "known_error": "On insulators without a U in our tests, it told rightly whether a magnet has a net moment or is an antiferromagnet in 124 of 135, missed measured ordered moments by 0.4 μB on average, and gave an order to 9 of 22 that really have none."}, "notes": ["The moments are spins alone, and a site's is that within a sphere whose radius is about 0.4 of its atom's shortest bond."], "caution": "Some of these results are doubtful; see the notes after them.", "structure": {"cell": {"a": 5.562, "c": 10.89}, "sites": [["Cu", "4d", 0, 0.5, 0.25], ["Fe", "2a", 0, 0, 0], ["Si", "2b", 0, 0, 0.5], ["Se", "8i", 0.2384, 0.2384, 0.3758]], "relaxed_in": "r²SCAN", "starting_structure": "a calculated one from the Materials Project"}, "values": {"magnetic_order": "antiferromagnetic", "kind_of_order_is_decided_in_this_method": true, "net_moment_μB_per_formula_unit": 0.0, "site_moments_μB": {"Fe": [3.28, -3.28]}, "list_of_orders": [{"order": "the ground state's order (spins opposed in half of the Fe–Fe pairs at 5.56 Å and half at 6.72 Å)", "energy_meV_per_magnetic_atom": -15.9}, {"order": "spins opposed in all of the Fe–Fe pairs at 5.56 Å and half at 6.72 Å", "energy_meV_per_magnetic_atom": -9.7}, {"order": "spins opposed in none of the Fe–Fe pairs at 5.56 Å and all at 6.72 Å", "energy_meV_per_magnetic_atom": -5.7}, {"order": "parallel spins", "energy_meV_per_magnetic_atom": 0}]}, "ground_state": {"method": "r²SCAN", "program": "dft", "energy_above_hull_meV_per_atom": 19}, "notes_on_the_results": {"notes": ["By their coarse meshes of k-points, the list's energies can be several meV off.", "Spins are opposed in half of the Fe–Fe pairs at 5.56 Å and in half at 6.72 Å. The spins form alternating (101) layers, 5.0 Å apart.", "This is the lowest state found from five collinear starts. The list's distances and energies, per Fe, are from rougher runs with fewer k-points, on the structure relaxed from parallel spins. With the full k-points, and relaxed only where that promised a gain, this state lies 14.8 meV per Fe below parallel spins. The list leaves out the state without moments, which lies at +2394.", "Without a U, the gap in r²SCAN of a compound with moments on an open d shell can be several times too narrow."]}}